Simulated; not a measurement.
{"formula": "GeH3Cl", "space_group": "Cmc2_1", "property": "band gap under pressure", "method": {"name": "r²SCAN+rVV10, from cells of slightly less and more volume with the shape and atoms relaxed, at 0 K", "program": "dft", "known_error": "In our tests of r²SCAN on nine mostly stiff crystals without moments, the gap's dE/d ln V was on average 1.0 eV from the measured one and its dE/dP 7 meV per GPa, though a soft crystal's error per GPa can be many times that."}, "notes": ["Its molecules, chains or layers are only weakly bound to one another, so the modulus, and any slope per GPa, is rough.", "The remaining notes are on the crystal's structure and ground state.", "In a crystal of molecules, the gap in r²SCAN+rVV10 was typically 35 to 45% narrower than by G₀W₀ in our tests."], "caution": "Some of these results are doubtful; see the notes after them.", "values": {"gap_slope_with_pressure_meV_per_GPa": -93.1, "gap_slope_with_log_volume_eV": 0.82, "least_direct_gap_slope_with_log_volume_eV": 0.77, "hydrostatic_bulk_modulus_GPa": 8.8}, "structure": {"cell": {"a": 6.935, "b": 5.477, "c": 8.215}, "sites": [["Ge", "4a", 0, 0.0574, 0], ["H", "4a", 0, 0.1857, 0.4123], ["H", "8b", 0.1834, 0.1149, 0.0923], ["Cl", "4a", 0, 0.3284, 0.8001]], "relaxed_in": "r²SCAN+rVV10", "starting_structure": "a calculated one from the Materials Project"}, "ground_state": {"method": "r²SCAN+rVV10", "program": "dft", "energy_above_hull_meV_per_atom": 46, "band_gap_eV": 5.09, "magnetic_order": "none"}, "notes_on_the_results": {"notes": ["With 2% less and more volume (steps of 0.02 in ln V), and the shape and atoms relaxed, the pressure changes by +0.19 and −0.16 GPa, which is a bulk modulus of 8.8 GPa. Each 1% of volume changes a by 0.37%, b by 0.35% and c by 0.28%.", "The r²SCAN+rVV10 gap changes by −16 meV when squeezed and by +17 meV when stretched, so dE/d ln V is 0.82 eV and dE/dP is −93.1 meV per GPa.", "The least direct gap changes by −15 meV when squeezed and by +15 meV when stretched, so its dE/d ln V is 0.77 eV and its dE/dP is −87.5 meV per GPa.", "A slope of under 1 eV in the volume is within the method's error, so even its sign is unsure."]}, "run_times": {"this_property": ["r²SCAN+rVV10 relaxation in a fixed cell, 6 runs (10 atoms, 288 k-points): from 6 s (1 step) to 16 s (5 steps) on 16 vCPUs (Intel Xeon), summing to 68 s.", "r²SCAN+rVV10 single point with band energies, 3 runs (10 atoms, bands at 57 k-points): from 10 s (72 k-points) to 11 s (75 k-points) on 4 vCPUs (Intel Xeon), summing to 31 s.", "Together these used 20 vCPU-minutes."]}}